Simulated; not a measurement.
{"formula": "BaLuFe4O7", "space_group": "P2_1", "property": "Bader charges", "method": {"name": "r²SCAN+U (U = 2.5 eV on Fe), with Bader's analysis of the density", "program": "our DFT code", "known_error": "In our tests on over 100 crystals, our DFT code's and VASP's mean charges of an element differed by 0.01 e in the median, and by about 0.3 e at most, in perchlorates, where our DFT code's match a calculation with all the electrons."}, "notes": ["Sites are numbered by element in the order of the structure's list, and are given only where an element's atoms differ by 0.05 e or more.", "A Bader charge is not an oxidation state: in a salt it's usually smaller, and in an alloy it also counts how the atoms share the space.", "Our own script averages the atoms' charges, and gives any maximum of the density on a bond between two like atoms of a non-metal or metalloid to those atoms.", "The remaining notes are on the crystal's structure and ground state.", "In our tests on oxides, the gap in r²SCAN with a U missed measured ones by 0.5 eV on average, and was about as often too wide as too narrow.", "r²SCAN+U can choose the wrong magnetic order, or give one to a crystal that really has none.", "With a U, an order of the d orbitals can distort a crystal far more than it really does."], "caution": "The crystal's structure or ground state is in some doubt; see the notes after the results.", "structure": {"cell": {"a": 6.248, "b": 9.087, "c": 6.257, "beta": 90.95}, "sites": [["Ba", "2a", 0.2313, 0, 0.2643], ["Lu", "2a", 0.2455, 0.7475, 0.7504], ["Fe", "2a", 0.0081, 0.1267, 0.7673], ["Fe", "2a", 0.2478, 0.3734, 0.4973], ["Fe", "2a", 0.2835, 0.3696, 0.9739], ["Fe", "2a", 0.4957, 0.1285, 0.7349], ["O", "2a", 0.0294, 0.7577, 0.4629], ["O", "2a", 0.0419, 0.2241, 0.0353], ["O", "2a", 0.2203, 0.5062, 0.742], ["O", "2a", 0.2377, 0.5046, 0.234], ["O", "2a", 0.2432, 0.9975, 0.7221], ["O", "2a", 0.438, 0.7784, 0.0482], ["O", "2a", 0.4641, 0.2243, 0.4385]], "relaxed_in": "r²SCAN+U (U = 2.5 eV on Fe)", "starting_structure": "a calculated one from the Materials Project"}, "values": {"mean_charges_e": {"Ba": 1.58, "Lu": 2.23, "Fe": 1.45, "O": -1.37}, "charges_of_unlike_sites_e": {"Fe1": 1.73, "Fe2": 1.35, "Fe3": 1.36, "Fe4": 1.34, "O1": -1.36, "O2": -1.37, "O3": -1.38, "O4": -1.33, "O5": -1.36, "O6": -1.39, "O7": -1.4}, "mean_basin_volumes_Å3": {"Ba": 24.0, "Lu": 12.0, "Fe": 10.8, "O": 14.1}}, "ground_state": {"method": "r²SCAN+U", "program": "our DFT code", "energy_above_hull_meV_per_atom": 33, "magnetic_order": "ferrimagnetic", "kind_of_order_is_decided_in_this_method": false}, "notes_on_the_results": {"notes": ["The remaining notes are on the crystal's structure and ground state.", "The crystal's relaxation began in space group I-4 with 13 atoms in the primitive cell, and didn't keep that symmetry.", "The lowest calculated mixture of competing phases rests on the fitted energy of Fe, with which that metal's compounds are usually off by 0.1 eV for each of its atoms, and seldom by over 0.3. Alloys and other metal-rich compounds of Fe are left out in r²SCAN+U, and one of them might lower the mixture.", "The magnetic order is undecided, since the runs disagree on how the lowest states rank.", "Against the structure on which the magnetic orders were first compared, the lowest one's relaxation strains the crystal by up to 2.7% and shifts atoms by up to 0.19 Å."]}, "run_times": {"this_property": ["Our DFT code, r²SCAN+U single point with Bader charges (26 atoms, 100 k-points, spin-polarised): 3.1 min on 16 vCPUs (AMD EPYC)."]}}